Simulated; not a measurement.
{"formula": "Ba5Re3O15Cl", "space_group": "P6_3cm", "property": "lattice thermal conductivity", "of": {"temperature_K": 600}, "method": {"name": "the phonons' Boltzmann equation with three-phonon, four-phonon and isotope scattering, and wave-like tunnelling between branches, on forces from r²SCAN", "program": "The DFT code, phono3py 4.13 and FourPhonon 1.3, with our own scripts for the force constants", "known_error": "In our tests near 300 K, some in PBEsol, crystals that were too anharmonic for this method or had imaginary modes came out at 0.3 to 4 times the measured value."}, "notes": ["The crystal is taken as perfectly ordered, and any mixing of its elements on one kind of site, as in a solid solution, would usually lower the conductivity, and greatly if their masses differ widely.", "An element's sites are numbered in the order in which the structure lists them.", "Wavevectors q are in the reciprocal axes of the conventional cell.", "The values leave out spin–orbit coupling.", "The remaining notes are on the crystal's structure and ground state.", "The gap in r²SCAN is typically 20 to 30% too narrow, by our tests."], "caution": "Some of these results are doubtful; see the notes after them.", "values": {"conductivity_W_per_m_K": null}, "structure": {"cell": {"a": 10.963, "c": 7.811}, "sites": [["Ba", "4b", "1/3", "2/3", 0], ["Ba", "6c", 0.2632, 0, 0.2396], ["Re", "6c", 0.3916, 0, 0.7946], ["O", "6c", 0.2965, 0, 0.6165], ["O", "12d", 0.1304, 0.5527, 0.2551], ["O", "12d", 0.1316, 0.3897, 0.9353], ["Cl", "2a", 0, 0, 0.4565]], "relaxed_in": "r²SCAN", "starting_structure": "a calculated one from the Materials Project"}, "ground_state": {"method": "r²SCAN", "program": "dft", "energy_above_hull_meV_per_atom": 0, "magnetic_order": "none"}, "notes_on_the_results": {"notes": ["The conductivity isn't settled, since at 600 K the calculated widths of its phonons are on average 9.6% of their frequencies, and we trust this perturbation theory only up to 8%. Without four-phonon scattering, whose calculated rates are unsure once they are so high, the mean width would be 5.2%. The fitted force constants give no imaginary phonon.", "The solution itself came to 0.61 W/(m K), as a mean over directions. That and the figures below may be far off, and count as no values. In our tests, crystals that were too anharmonic mostly came out at 0.4 to 0.9 times their measured conductivities, but CuI at 4 times. The force constants were fitted to the forces in 30 randomly displaced supercells, with Born charges found by perturbation theory with r²SCAN.", "By direction, the solution came to 0.58 W/(m K) in the plane of a and b, and 0.65 along c.", "The heat capacity is 2.27 MJ/(m³ K). In displacements as large as classical thermal motion's, the cubic forces are 21% of the harmonic ones. The strongest bonds set that figure, which says little of a loosely held atom. Over all the modes, most of which carry little heat, the phonons' widths are on average 9.6% of their frequencies, and would be 5.2% without four-phonon scattering. Four-phonon collisions make 26% of the scattering of those that carry the heat.", "Half of the heat is carried by phonons below 31 cm⁻¹, and nine tenths below 405, in a spectrum that reaches 939 and whose widest gap runs from 216 to 336. Half is carried by free paths of over 3.4 nm, in modes that hold 0.72% of the heat capacity. Half is carried by phonons that are faster than 1.7 km/s, and half by those that live longer than 2.2 ps. These medians follow whichever modes still carry the heat, so more scattering can raise them.", "By frequency, in steps of 100 cm⁻¹ from zero, the shares of the heat are 78, 7, 0, 4, 3, 0, 1 and 6%. By branch, counted from the lowest at each wavevector, the first 6 carry 22, 25, 16, 2, 1 and 2%, and the other 138 together 33%.", "These are the 8 modes with the largest shares of the heat on this mesh of 125 wavevectors, each with its number of equivalent wavevectors, its frequency, speed and lifetime, and their joint share: branch 3 at q = (1/5, 0, 0), ×6, 26 cm⁻¹, 3.3 km/s, 4.0 ps, 8.3%; branch 2 at q = (1/5, 0, 0), ×6, 14 cm⁻¹, 2.0 km/s, 9.6 ps, 6.9%; branch 1 at q = (1/5, 0, 0), ×6, 13 cm⁻¹, 1.8 km/s, 9.8 ps, 5.9%; branch 2 at q = (1/5, 0, 1/5), ×12, 21 cm⁻¹, 1.8 km/s, 4.6 ps, 5.7%; branch 1 at q = (1/5, 0, 1/5), ×12, 21 cm⁻¹, 1.8 km/s, 3.9 ps, 4.9%; branch 3 at q = (0, 0, 1/5), ×2, 31 cm⁻¹, 3.5 km/s, 2.8 ps, 3.0%; branch 3 at q = (1/5, 0, 1/5), ×12, 37 cm⁻¹, 2.3 km/s, 1.3 ps, 2.7%; branch 2 at q = (1/5, 1/5, 1/5), ×12, 28 cm⁻¹, 1.7 km/s, 2.5 ps, 2.1%. The modes nearest Γ also stand for the longer waves that the mesh misses, so their shares, and those of the lowest frequencies, depend on the mesh. The four-phonon rates are sampled at random, so the lifetime and share of a mode that is scattered mostly that way can be far off.", "It would be 14% higher without four-phonon scattering, 1% higher with one isotope of each element, and the same by relaxation times, which treat every collision as resisting the flow. Tunnelling between modes gives 65% of it, or 0.39 W/(m K), which is left out of the shares of the heat above. Our own correction for the longest sound waves, which phono3py's mesh samples poorly, gives 6% of the conductivity. In grains of 100 nm, whose walls scatter every phonon, it is 0.59 W/(m K), or 97% as much. That includes 0.39 W/(m K) of tunnelling, which was calculated again with the walls' scattering added to the modes' widths. Of the heat in those grains, tunnelling aside, half is carried below 33 cm⁻¹ and nine tenths below 411, and the lowest three branches carry 60%. With tunnelling, the conductivity within such a grain is 0.57 W/(m K) along a, 0.57 along b and 0.64 along c. Tunnelling isn't calculated again for the mean values without four-phonon scattering and with one isotope of each element, but is held at 0.39 W/(m K).", "By the fitted force constants, the lowest optical mode at Γ is 41 cm⁻¹, with 40% of its kinetic energy on Re, 38% on Ba (38% on Ba2) and 22% on O (11% on O1); and the lowest mode of the waves that double the cell, at M, is 26 cm⁻¹, moving the atoms mostly along c, with 45% of its kinetic energy on Ba (31% on Ba2 and 14% on Ba1), 38% on Re and 17% on O. Under 40 cm⁻¹ the fit can be off by tens of cm⁻¹, and can hide a weak instability. A mode can be low because its atoms are heavy, so these shares needn't show which atom is held most loosely.", "At 600 K its phonons are strongly damped. Heat then also shifts their frequencies, which is left out, and can change the value by a third or more.", "A separate calculation of its harmonic spectrum, by frozen waves, found no imaginary mode at its own wavevectors."]}, "run_times": {"this_property": ["Drawing of randomly displaced supercells: 3 s on 4 vCPUs (AMD EPYC).", "r²SCAN single point, 34 runs: from 16 s (192 atoms, 1 k-point) to 97 s (192 atoms, 2 k-points) on 16 vCPUs, summing to 26 min.", "r²SCAN DFPT permittivity and Born charges with their ground state (48 atoms, 3×3×3 k-mesh, further k-points of its own for the field's response): 93 s on 16 vCPUs (Intel Xeon).", "phono3py and FourPhonon, phonon Boltzmann transport with three-phonon scattering and randomly sampled four-phonon processes, after a fit of force constants to given forces (48 atoms, 125 three-phonon q-points): 5.2 min on 16 vCPUs (AMD EPYC).", "Together these used 8.7 vCPU-hours."]}}